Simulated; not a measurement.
{"formula": "CsRbKH3", "space_group": "P2_1/m", "property": "effective masses", "method": {"name": "r²SCAN+rVV10 without spin–orbit coupling or phonons, as the bare bands' conductivity masses, averaged over each edge's carriers at 300 K", "program": "The DFT code and BoltzTraP2 26.3.1", "known_error": "In our tests against HSE06 with spin–orbit coupling, r²SCAN's mean masses were 8% off for the electrons of 12 semiconductors and 13% off for the holes of nine, which were mostly too light."}, "notes": ["A carrier's mass is the harmonic mean over directions.", "The distance to the next band is the least at one k-point, among the states within 0.1 eV of the edge.", "Coordinates of k are in the reciprocal axes of the conventional cell.", "The remaining notes are on the crystal's structure and ground state.", "The gap in r²SCAN+rVV10 is typically 20 to 30% too narrow, by our tests."], "values": {"electron_mass_mₑ": 0.59, "electron_masses_by_direction_mₑ": {"at 22° from [10−1]": 0.51, "along [101]": 0.63, "along b": 0.64}, "electron_density_of_states_mass_mₑ": 0.59, "effective_density_of_conduction_states_at_300_K_per_cm3": 1.1e+19, "conduction_bottom_at": "zone-boundary point k = (0, 0, 0.5)", "distance_to_the_next_conduction_band_eV": 0.08, "hole_mass_mₑ": 1.7, "hole_masses_by_direction_mₑ": {"along a": 0.72, "along b": 4.6, "normal to the ab plane": 9.1}, "hole_density_of_states_mass_mₑ": 2.3, "effective_density_of_valence_states_at_300_K_per_cm3": 8.8e+19, "valence_top_at": "zone-boundary point k = (0, 0, 0.5)", "distance_to_the_next_valence_band_eV": 0.09}, "structure": {"cell": {"a": 7.214, "b": 4.17, "c": 10.833, "beta": 101.89}, "sites": [["Cs", "2e", 0.1527, 0.25, 0.1902], ["Rb", "2e", 0.7373, 0.25, 0.4559], ["K", "2e", 0.3655, 0.25, 0.8572], ["H", "2e", 0.0601, 0.25, 0.6656], ["H", "2e", 0.5442, 0.25, 0.664], ["H", "2e", 0.7286, 0.25, 0.0133]], "relaxed_in": "r²SCAN+rVV10", "starting_structure": "a calculated one from the Alexandria database"}, "ground_state": {"method": "r²SCAN+rVV10", "program": "dft", "energy_above_hull_meV_per_atom": 21, "magnetic_order": "none"}, "run_times": {"this_property": ["r²SCAN+rVV10 single point with band energies, 5 runs (12 atoms, 36 k-points): from 3 s (bands at 52 k-points) to 14 s (bands at 320 k-points) on 16 vCPUs, summing to 43 s.", "BoltzTraP2, band interpolation and Boltzmann transport (12 atoms, 6 bands, 547 irreducible k-points): 5 s on 4 vCPUs (AMD EPYC).", "Together these used 12 vCPU-minutes."]}}